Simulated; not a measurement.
{"formula": "Ba4SeCl6", "space_group": "Imm2", "property": "band gap", "method": {"name": "HSE06, without phonons or spin–orbit coupling, but for the values that name the coupling", "program": "dft", "known_error": "In our tests on 150 semiconductors to which it gave 1 to 4 eV, HSE06 missed the measured gap by 0.3 eV on average, and was up to about 1 eV too narrow in ionic ones."}, "notes": ["Coordinates of k are in the reciprocal axes of the conventional cell."], "values": {"band_gap_eV": 3.65, "gap_type": "direct", "valence_top_at": "zone-boundary point k = (0, 1, 0)", "conduction_bottom_at": "zone-boundary point k = (0, 1, 0)", "least_direct_gap_eV": 3.65, "band_gap_with_spin_orbit_eV": 3.62}, "structure": {"cell": {"a": 4.662, "b": 14.936, "c": 9.596}, "sites": [["Ba", "2a", 0, 0, 0], ["Ba", "2b", 0, 0.5, 0.0497], ["Ba", "4d", 0, 0.2224, 0.2756], ["Se", "2a", 0, 0, 0.3262], ["Cl", "4d", 0, 0.1194, 0.7314], ["Cl", "4d", 0, 0.3026, 0.974], ["Cl", "4d", 0, 0.3636, 0.553]], "relaxed_in": "r²SCAN+rVV10", "starting_structure": "a calculated one from the Open Quantum Materials Database"}, "ground_state": {"method": "r²SCAN+rVV10", "program": "dft", "energy_above_hull_meV_per_atom": 53, "band_gap_eV": 2.96, "magnetic_order": "none"}, "notes_on_the_results": {"notes": ["The valence bands are as high at Γ, to within 0.01 eV.", "The gap with spin–orbit coupling is HSE06's, less the 0.03 eV that the coupling takes from the gap in r²SCAN on this structure."]}, "run_times": {"this_property": ["HSE06 single point with band energies (11 atoms, 45 k-points, bands at 5 k-points): 26 s on 16 vCPUs (AMD EPYC).", "r²SCAN single point, 2 runs (11 atoms): 15 s (45 k-points) and 29 s (135 k-points) on 4 vCPUs (Intel Xeon).", "r²SCAN single point with band energies, 2 runs (11 atoms, 45 k-points): 17 s (bands at 8 k-points) and 37 s (bands at 46 k-points) on 4 vCPUs (Intel Xeon).", "r²SCAN+SOC single point with band energies (11 atoms, 45 k-points, with a search for the band edges over many further k-points): 56 s on 16 vCPUs (Intel Xeon).", "Together these used 28 vCPU-minutes.", "Of these, the runs added for a study of the band edges with spin–orbit coupling (methods run: r²SCAN, r²SCAN+SOC) used 21 vCPU-minutes.", "A calculation may also rest on runs that weren't added for it."]}}